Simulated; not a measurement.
{"formula": "Ca3GaSn3", "space_group": "C2/m", "property": "electric field gradients and quadrupole couplings", "method": {"name": "r²SCAN", "program": "dft", "known_error": "In our tests on 74 crystals, 83 quadrupole couplings of various elements lay typically 10% from the measured ones, and within 25% four times in five, though small ones can be far off."}, "notes": ["The gradients are for atoms at rest. Vzz is the tensor's principal value of largest size. A coupling is the size of eQVzz/h, for the isotope's tabulated quadrupole moment Q (Stone, IAEA, INDC(NDS)-0833, 2021). A site's number counts its element's sites in the structure's order.", "Spin–orbit coupling is left out, which can move the gradients at and beside Sn. In our tests it moved some heavy elements' by next to nothing, and Bi's in Bi₂Se₃ by over half."], "caution": "Some of these results are doubtful; see the notes after them.", "values": {"sites": {"Ca1": {"Vzz_1e21_V_per_m2": 1.27, "asymmetry": 0.46, "isotope": "43Ca", "quadrupole_coupling_size_MHz": 1.25, "highest_NQR_line_MHz": 0.262}, "Ca2": {"Vzz_1e21_V_per_m2": -0.55, "asymmetry": 0.05, "isotope": "43Ca", "quadrupole_coupling_size_MHz": 0.547, "highest_NQR_line_MHz": 0.117}, "Ca3": {"Vzz_1e21_V_per_m2": 0.98, "asymmetry": 0.85, "isotope": "43Ca", "quadrupole_coupling_size_MHz": 0.97, "highest_NQR_line_MHz": 0.192}, "Ga": {"Vzz_1e21_V_per_m2": 1.2, "asymmetry": 0.15, "Vzz_axis": "at 89° to its shortest bond (to Sn)", "isotope": "69Ga", "quadrupole_coupling_size_MHz": 4.95, "highest_NQR_line_MHz": 2.49}, "Sn1": {"Vzz_1e21_V_per_m2": -7.09, "asymmetry": 0.15}, "Sn2": {"Vzz_1e21_V_per_m2": -17.0, "asymmetry": 0.55}, "Sn3": {"Vzz_1e21_V_per_m2": -17.9, "asymmetry": 0.51}}}, "structure": {"cell": {"a": 11.537, "b": 4.74, "c": 15.023, "beta": 107.88}, "sites": [["Ca", "4i", 0.0157, 0, 0.3804], ["Ca", "4i", 0.1034, 0, 0.9229], ["Ca", "4i", 0.2245, 0, 0.2292], ["Ga", "4i", 0.2867, 0, 0.6125], ["Sn", "4i", 0.3515, 0, 0.4491], ["Sn", "4i", 0.3855, 0, 0.9234], ["Sn", "4i", 0.4926, 0, 0.7697]], "relaxed_in": "r²SCAN", "starting_structure": "a calculated one from the Alexandria database"}, "ground_state": {"method": "r²SCAN", "program": "dft", "energy_above_hull_meV_per_atom": 46, "magnetic_order": "none"}, "notes_on_the_results": {"notes": ["By Löwdin's projections, Ga's p orbital along the axis of Vzz holds 0.74 electrons, and the two across it 0.77 each on average. These counts move charge from anions to cations, so they compare only between sites with like neighbours, and to about 0.03 electron. In our tests an imbalance of under 0.2 electron followed the gradient poorly.", "At Ca1, Ca2, Ca3, Sn1, Sn2 and Sn3, a coarser mesh of k-points may change the gradient by up to a quarter, or by 0.04 × 10²¹ V/m² where it is small.", "Where the asymmetry is near 1, Vzz's sign and axis say little."]}, "run_times": {"this_property": ["r²SCAN single point with electric field gradients, 2 runs (14 atoms): 22 s (288 k-points) and 30 s (540 k-points) on 16 vCPUs (AMD EPYC).", "r²SCAN single point (14 atoms, 288 k-points): 28 s on 16 vCPUs (AMD EPYC).", "Together these used 21 vCPU-minutes."]}}